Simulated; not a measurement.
{"formula": "Rb4TlAc3O8", "space_group": "R-3m", "property": "electric field gradients and quadrupole couplings", "method": {"name": "r²SCAN", "program": "dft", "known_error": "In our tests on 74 crystals, 83 quadrupole couplings of various elements lay typically 10% from the measured ones, and within 25% four times in five, though small ones can be far off."}, "notes": ["The gradients are for atoms at rest. Vzz is the tensor's principal value of largest size. A coupling is the size of eQVzz/h, for the isotope's tabulated quadrupole moment Q (Stone, IAEA, INDC(NDS)-0833, 2021). A site's number counts its element's sites in the structure's order.", "Spin–orbit coupling is left out, which can move the gradients at and beside Tl. In our tests it moved some heavy elements' by next to nothing, and Bi's in Bi₂Se₃ by over half.", "We haven't compared a gradient at Tl and Ac with measurement, so the known error doesn't cover it.", "The remaining notes are on the crystal's structure and ground state.", "The gap in r²SCAN is typically 20 to 30% too narrow, by our tests.", "With spin–orbit coupling a gap in r²SCAN is usually too narrow, so it needn't be nearer the real one than the gap without."], "structure": {"cell": {"a": 7.552, "c": 19.744}, "sites": [["Rb", "3a", 0, 0, 0], ["Rb", "9e", 0.5, 0, 0], ["Tl", "3b", 0, 0, 0.5], ["Ac", "9d", 0.5, 0, 0.5], ["O", "6c", 0, 0, 0.2287], ["O", "18h", 0.1613, 0.8387, 0.5638]], "relaxed_in": "r²SCAN", "starting_structure": "a calculated one from the Alexandria database"}, "values": {"sites": {"Rb1": {"Vzz_1e21_V_per_m2": -3.75, "asymmetry": 0.01, "Vzz_axis": "along c", "isotope": "87Rb", "quadrupole_coupling_size_MHz": 12.1, "highest_NQR_line_MHz": 6.06}, "Rb2": {"Vzz_1e21_V_per_m2": -8.66, "asymmetry": 0.19, "Vzz_axis": "at 41° to its shortest bond (to O)", "isotope": "87Rb", "quadrupole_coupling_size_MHz": 28.0, "highest_NQR_line_MHz": 14.1}, "Tl": {"Vzz_1e21_V_per_m2": 7.46, "asymmetry": 0.03}, "Ac": {"Vzz_1e21_V_per_m2": 45.2, "asymmetry": 0.19}, "O1": {"Vzz_1e21_V_per_m2": 1.72, "asymmetry": 0.0, "isotope": "17O", "quadrupole_coupling_size_MHz": 1.06, "highest_NQR_line_MHz": 0.319}, "O2": {"Vzz_1e21_V_per_m2": 8.01, "asymmetry": 0.09, "isotope": "17O", "quadrupole_coupling_size_MHz": 4.96, "highest_NQR_line_MHz": 1.49}}}, "ground_state": {"method": "r²SCAN", "program": "dft", "energy_above_hull_meV_per_atom": 52, "magnetic_order": "none"}, "notes_on_the_results": {"notes": ["The remaining notes are on the crystal's structure and ground state.", "The crystal's relaxation began in space group C2/m with 16 atoms in the primitive cell, and ended within 0.03 Å of the higher symmetry of space group R-3m."]}, "run_times": {"this_property": ["r²SCAN single point with electric field gradients (16 atoms, 5×5×5 k-mesh): 10 s on 16 vCPUs (Intel Xeon)."]}}